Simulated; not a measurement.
{"formula": "AuSnAsTe3", "space_group": "P2_1/m", "property": "spin–orbit splittings at the band edges", "method": {"name": "r²SCAN with spin–orbit coupling", "program": "dft", "known_error": "In our tests on 11 semiconductors with no atom heavier than tellurium, r²SCAN's split-off energies were typically 5% under the measured ones (in Carrier and Wei, arXiv:cond-mat/0403409), while its gaps are usually too narrow, and its spin splittings have had only one test against measurement (Sakano et al., arXiv:1205.3005)."}, "notes": ["The bands, and so the gap, were made self-consistent with spin–orbit coupling, with no atom moved.", "The crystal has an inversion, which with time reversal keeps every level twofold, so no band's spins are split.", "Coordinates of k are in the reciprocal axes of the conventional cell.", "The remaining notes are on the crystal's structure and ground state.", "Without spin–orbit coupling, a narrow gap in r²SCAN+rVV10 of a compound of Sb, Te, Hg or Tl can be too wide as well as too narrow."], "values": {"r²SCAN_gap_without_the_coupling_eV": 0.41, "r²SCAN_gap_with_the_coupling_eV": 0.37, "valence_top_at": "near k = (0.11, 0.06, −0.16)", "conduction_bottom_at": "near k = (0.29, 0.37, 0.42)", "valence_spin_splitting_meV": 0, "valence_spin_splitting_coefficient_α_eV_Å": 0, "conduction_spin_splitting_meV": 0, "conduction_spin_splitting_coefficient_α_eV_Å": 0}, "structure": {"cell": {"a": 8.298, "b": 4.202, "c": 9.796, "beta": 101.61}, "sites": [["Au", "2e", 0.0708, 0.25, 0.0912], ["Sn", "2e", 0.186, 0.25, 0.8017], ["As", "2e", 0.6679, 0.25, 0.6234], ["Te", "2e", 0.0972, 0.25, 0.3713], ["Te", "2e", 0.5768, 0.25, 0.3478], ["Te", "2e", 0.71, 0.25, 0.9663]], "relaxed_in": "r²SCAN+rVV10", "starting_structure": "a calculated one from the Alexandria database"}, "ground_state": {"method": "r²SCAN+rVV10", "program": "dft", "energy_above_hull_meV_per_atom": 97, "magnetic_order": "none"}, "notes_on_the_results": {"notes": ["Without the coupling, neither edge is a threefold level that lies clear of the other bands, so no split-off energy is given."]}, "run_times": {"this_property": ["r²SCAN single point, 2 runs (12 atoms): 10 s (30 k-points) and 22 s (120 k-points) on 4 vCPUs (Intel Xeon).", "r²SCAN single point with band energies, 3 runs (12 atoms, 72 k-points): from 11 s (bands at 79 k-points) to 24 s (bands at 143 k-points) on 16 vCPUs, summing to 53 s.", "r²SCAN single point with band energies, 2 runs (12 atoms, 72 k-points): 37 s (bands at 15 k-points) and 45 s (bands at 25 k-points) on 4 vCPUs (Intel Xeon).", "r²SCAN+SOC single point with band energies (12 atoms, 48 k-points, with a search for the band edges over many further k-points): 29 s on 16 vCPUs (Intel Xeon).", "Together these used 29 vCPU-minutes."]}}